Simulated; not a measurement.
{"formula": "PuMoB4", "space_group": "Pbam", "property": "orbital make-up of the electronic states", "method": {"name": "r²SCAN, with Löwdin's projections of the states", "program": "our DFT code", "known_error": "In our tests on 61 crystals, our DFT code and VASP agreed within 0.05 eV on a centre and 1 point on a share nine times in ten, but another choice of orbitals often changes a share by 10 to 60% of itself, and typically moves a centre by 0.1 eV, or by 0.3 for an early metal's d and 0.7 for a metal's p."}, "notes": ["Our DFT code projects the states on free atoms' orbitals, made orthogonal by Löwdin's method, and our own script averages over energy, so counts and shares are approximate.", "A shell's centre is the mean energy of the middle 80% of its filled states, over all its element's atoms, and its marks are the means around their 10% and 90% points. Its count includes its share of the bonds, so a formally empty shell has one too.", "Energies are from the Fermi level, and states are counted down to −12 eV, or −17 for Pu 6d, Mo 4d and B 2p. A shell may have gaps between its marks, so its centre is a mean and needn't be a level. Weight in a distant band can pull a mark far out, and the centre too.", "In reality the 5f states of Pu are much changed by spin–orbit coupling and by correlation, which are left out, so their figures are only a rough guide.", "Densities of states are of both spins, and are converged to about 5%, except beside narrow peaks and in dips. Those at the Fermi level are averaged over about 0.1 eV, so beside a steep edge they take in its tail.", "The rest of the states lies in shells that aren't named, such as most elements' outer s, or in no orbital, as between the atoms. Most metals' empty p shells aren't projected on, so their neighbours' counts and shares take in part of that weight.", "The d shell of Pu is wide enough to take in part of the neighbours' states, so its weight in the filled states and at the Fermi level can be too high.", "The remaining notes are on the crystal's structure and ground state.", "A partly filled 5f shell has several states in r²SCAN, and a calculation can end in one that is up to 0.1 eV per atom above the lowest, with another gap and another ranking of the magnetic orders. In our tests, r²SCAN's volumes for metals with moments on plutonium ran from 6% too small to 10% too large.", "The ground state's moments on plutonium are the spins alone, without the orbital moments that spin–orbit coupling brings. The real moments on plutonium, and their order, may be quite different, and in many such metals they vanish.", "DFT can miss strong correlation in the 5f bands of plutonium, so the real states at the Fermi level may be quite different.", "r²SCAN can give a metal moments that are too large, or that the real one lacks, and can choose the wrong order."], "structure": {"cell": {"a": 6.042, "b": 11.661, "c": 3.646}, "sites": [["Pu", "4g", 0.1223, 0.1509, 0], ["Mo", "4g", 0.1311, 0.4158, 0], ["B", "4h", 0.025, 0.6924, 0.5], ["B", "4h", 0.114, 0.5474, 0.5], ["B", "4h", 0.1343, 0.9687, 0.5], ["B", "4h", 0.2137, 0.814, 0.5]], "relaxed_in": "r²SCAN", "starting_structure": "a calculated one from the Materials Project"}, "values": {"filled_shells": {"Pu 6d": {"electrons_per_atom": 2.4, "centre_eV": -4.29, "lower_mark_eV": -10.1, "upper_mark_eV": -1.1}, "Pu 5f": {"electrons_per_atom": 5.2, "centre_eV": -1.25, "lower_mark_eV": -2.7, "upper_mark_eV": -0.3}, "Mo 4d": {"electrons_per_atom": 4.9, "centre_eV": -3.19, "lower_mark_eV": -7.7, "upper_mark_eV": -0.8}, "B 2p": {"electrons_per_atom": 2.3, "centre_eV": -4.25, "lower_mark_eV": -8.9, "upper_mark_eV": -1.6}}, "states_at_the_fermi_level_per_eV_per_atom": 0.42, "mean_states_per_eV_per_atom_in_ranges_from_the_fermi_level": {"−1.5 to 0 eV": 0.65, "−0.3 to 0 eV": 0.4, "0 to 0.3 eV": 0.55, "0 to 1.5 eV": 0.5}, "shares_at_the_fermi_level_percent": {"Pu 5f": 76, "Mo 4d": 11, "B 2p": 8, "Pu 6d": 4, "the rest": 1}, "states_at_the_fermi_level_per_eV_per_atom_of_its_element": {"Pu 6d": 0.11, "Pu 5f": 1.93, "Mo 4d": 0.29, "B 2p": 0.049}}, "ground_state": {"method": "r²SCAN", "program": "our DFT code", "energy_above_hull_meV_per_atom": 4, "magnetic_order": "antiferromagnetic"}, "notes_on_the_results": {"notes": ["Within 1.5 eV of the Fermi level the density of states, per eV and atom and averaged over about 0.1 eV, is highest (1.17) at −1.05 eV. It stays above half of that from −1.88 to −0.58 eV, which reaches beyond those 1.5 eV. Within 1.5 eV of the Fermi level it is lowest (0.24) at −0.45 eV."]}, "run_times": {"this_property": ["Our DFT code, r²SCAN single point with density of states (24 atoms, 180 k-points, 1,188-point k-mesh for the density of states, spin-polarised): 7.9 min on 16 vCPUs (AMD EPYC)."]}}